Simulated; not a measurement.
{"formula": "CoPd2Te2", "space_group": "Ibam", "property": "phonon-limited electrical resistivity", "method": {"name": "An attempt at harmonic phonons and their coupling to the electrons by linear response in r²SCAN, without spin–orbit coupling, and then at the Boltzmann equation, whose result our own script scales to the converged plasma energy", "program": "dft", "known_error": "In our tests it gave 0.35 to 1.6 times the measured resistivities of 37 compounds, and typically 0.85 times."}, "notes": ["The remaining notes are on the crystal's structure and ground state.", "r²SCAN puts the magnetic metals Cr, Fe and Co too low in energy beside many of their compounds, so this crystal's energy above the hull may be too high."], "caution": "Some of these results are doubtful; see the notes after them.", "structure": {"cell": {"a": 6.307, "b": 11.152, "c": 5.219}, "sites": [["Co", "4a", 0, 0, 0.25], ["Pd", "8j", 0.1319, 0.3935, 0], ["Te", "8j", 0.2163, 0.1422, 0]], "relaxed_in": "r²SCAN", "starting_structure": "a calculated one from the Materials Project"}, "values": {"resistivity_300K_microohm_cm": null}, "ground_state": {"method": "r²SCAN", "program": "dft", "energy_above_hull_meV_per_atom": 72, "magnetic_order": "antiferromagnetic", "kind_of_order_is_decided_in_this_method": false}, "notes_on_the_results": {"notes": ["No value is given. The ground state has moments, which a run in PBEsol didn't keep, and this calculation is of the crystal without them.", "The run's numbers follow all the same. They may be far off.", "The DFT code relaxed the crystal again in r²SCAN, where its volume is 0.2% smaller. Linear response gave its harmonic phonons and their coupling to the electrons, on a mesh that stands for a supercell 11 Å wide. The electrons' smearing of 0.4 eV, with which the phonons were calculated, can hide a weak charge-density wave. For the sums over the Fermi surface, the phonons and their coupling were interpolated onto a much denser mesh.", "By the Boltzmann equation, phonons give a perfect crystal 19.9 μΩ cm at 300 K, as the inverse of its mean conductivity. It is 23.5 along a, 15.0 along b and 24.0 along c.", "Carriers, in r²SCAN: a plasma energy of 3.26 eV, 0.33 states per eV per atom at the Fermi level, and a root mean square speed of 0.48 × 10⁶ m/s. The plasma energy is a root mean square over directions. It is 3.05 along a, 3.65 along b and 3.05 along c. The density of states is averaged over much less than 0.1 eV, and a mean over that range differs from it.", "Scattering: λ = 0.17, and λ_tr = 0.17 with each collision counted by how much it turns the current. Half of λ_tr comes from phonons under 11.5 meV. The lifetime, by Drude's formula, is 23.1 fs.", "In μΩ cm, the resistivity is 1207 λ_tr over the square of the plasma energy in eV, times 0.97 for how fully 300 K excites the phonons, and times 1.03 for the rest: the current favours the states that scatter least, and the bands change within kT of the Fermi level. With only the temperature and the phonons' excitation changed, as in Ziman's formula, it rises by 0.352% per K at 300 K, and falls to 3.72 μΩ cm at 77 K, where that formula errs high. Half of the resistivity at 77 K comes from phonons under 10.3 meV.", "The mean free path, weighted by the current, is 12.8 nm. A square wire 8 nm wide along b, the best of three directions at right angles, would have 24.8 μΩ cm, if its walls scatter every electron diffusely. Wires in other directions may differ: in our two tests on cubic metals, they gave up to 7% more in NiAl, and about twice as much in ReO₃.", "By Drude's formula, the resistivity is scaled from the plasma energy on the Fermi surface's mesh to the converged one. The mean free path isn't scaled, and its change with the mesh isn't given. With an eighth of the points on the mesh for the Fermi surface, the resistivity comes out within 1%, and the wire's differs by 1%. The full mesh's density of states is within 3% of the converged one. The phonons' own mesh wasn't refined. The phonons were calculated directly at none of the wavevectors that would double the primitive cell, so an instability there could be missed.", "The remaining notes are on the crystal's structure and ground state.", "The magnetic order is undecided, since the lowest states are too close to rank with confidence. DFT often gives a metal weak moments that the real one lacks, so this one's may not be real."]}, "run_times": {"this_property": ["r²SCAN single point, 2 runs (10 atoms): 7 s (48 k-points) and 21 s (576 k-points) on 4 vCPUs (Intel Xeon 6975P-C).", "r²SCAN relaxation (10 atoms, 240 k-points, 4 steps): 34 s on 4 vCPUs (Intel Xeon 6975P-C).", "r²SCAN DFPT electron–phonon coupling with its ground state, Boltzmann resistivity and Eliashberg equations (10 atoms, 243 k-points, 9-point q-mesh, 4,608-point fine k- and q-mesh): 95 min on 60 vCPUs (AMD EPYC).", "Together these used 95 vCPU-hours."]}}